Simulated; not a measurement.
{"formula": "Ni6GaSn", "space_group": "P4/mmm", "property": "orbital make-up of the electronic states", "method": {"name": "r²SCAN, with Löwdin's projections of the states", "program": "our DFT code", "known_error": "In our tests on 61 crystals, our DFT code and VASP agreed within 0.05 eV on a centre and 1 point on a share nine times in ten, but another choice of orbitals often changes a share by 10 to 60% of itself, and typically moves a centre by 0.1 eV, or by 0.3 for an early metal's d and 0.7 for a metal's p."}, "notes": ["Our DFT code projects the states on free atoms' orbitals, made orthogonal by Löwdin's method, and our own script averages over energy, so counts and shares are approximate.", "A shell's centre is the mean energy of the middle 80% of its filled states, over all its element's atoms, and its marks are the means around their 10% and 90% points. Its count includes its share of the bonds, so a formally empty shell has one too.", "Energies are from the Fermi level, and states are counted down to −12 eV, or −17 for Ga 4s, Ga 4p, Sn 5s and Sn 5p. A shell may have gaps between its marks, so its centre is a mean and needn't be a level. Weight in a distant band can pull a mark far out, and the centre too.", "Densities of states are of both spins, and are converged to about 5%, except beside narrow peaks and in dips. Those at the Fermi level are averaged over about 0.1 eV, so beside a steep edge they take in its tail.", "The rest of the states lies in shells that aren't named, such as most elements' outer s, or in no orbital, as between the atoms. Most metals' empty p shells aren't projected on, so their neighbours' counts and shares take in part of that weight.", "These states are calculated without spin–orbit coupling, which would split Sn 5p.", "The remaining notes are on the crystal's structure and ground state.", "r²SCAN can give a metal moments that are too large, or that the real one lacks, and can choose the wrong order."], "caution": "The crystal's structure or ground state is in some doubt; see the notes after the results.", "structure": {"cell": {"a": 3.631, "c": 7.177}, "sites": [["Ni", "1a", 0, 0, 0], ["Ni", "1b", 0, 0, 0.5], ["Ni", "4i", 0, 0.5, 0.2369], ["Ga", "1c", 0.5, 0.5, 0], ["Sn", "1d", 0.5, 0.5, 0.5]], "relaxed_in": "r²SCAN", "starting_structure": "a calculated one, made by putting other elements into a structure from the Materials Project or the Crystallography Open Database and relaxing it with the learned potential PET-OMat"}, "values": {"filled_shells": {"Ni 3d": {"electrons_per_atom": 8.9, "centre_eV": -1.88, "lower_mark_eV": -3.6, "upper_mark_eV": -0.7}, "Ga 4s": {"electrons_per_atom": 1.3, "centre_eV": -7.34, "lower_mark_eV": -9.7, "upper_mark_eV": -2.0}, "Ga 4p": {"electrons_per_atom": 2.5, "centre_eV": -4.29, "lower_mark_eV": -7.4, "upper_mark_eV": -1.8}, "Sn 5s": {"electrons_per_atom": 1.5, "centre_eV": -8.5, "lower_mark_eV": -10.8, "upper_mark_eV": -2.7}, "Sn 5p": {"electrons_per_atom": 2.9, "centre_eV": -4.56, "lower_mark_eV": -7.4, "upper_mark_eV": -2.0}}, "states_at_the_fermi_level_per_eV_per_atom": 0.42, "mean_states_per_eV_per_atom_in_ranges_from_the_fermi_level": {"−1.5 to 0 eV": 2.11, "−0.3 to 0 eV": 0.75, "0 to 0.3 eV": 0.54, "0 to 1.5 eV": 0.43}, "shares_at_the_fermi_level_percent": {"Ni 3d": 79, "Sn 5p": 5, "Ga 4p": 4, "Sn 5s": 3, "Ga 4s": 2, "the rest": 7}, "states_at_the_fermi_level_per_eV_per_atom_of_its_element": {"Ni 3d": 0.45, "Ga 4s": 0.069, "Ga 4p": 0.13, "Sn 5s": 0.11, "Sn 5p": 0.15}}, "ground_state": {"method": "r²SCAN", "program": "our DFT code", "energy_above_hull_meV_per_atom": 9, "magnetic_order": "antiferromagnetic", "kind_of_order_is_decided_in_this_method": false}, "notes_on_the_results": {"notes": ["Within 1.5 eV of the Fermi level the density of states, per eV and atom and averaged over about 0.1 eV, is highest (3.30) at −1.15 eV. It stays above half of that from −1.58 to −0.58 eV, which reaches beyond those 1.5 eV. Within 1.5 eV of the Fermi level it is lowest (0.28) at +0.45 eV.", "The remaining notes are on the crystal's structure and ground state.", "The magnetic order is undecided, since the lowest states are too close to rank with confidence."]}, "run_times": {"this_property": ["Our DFT code, r²SCAN single point with density of states (16 atoms, 300 k-points, 1,620-point k-mesh for the density of states, spin-polarised): 50 s on 16 vCPUs (AMD EPYC)."]}}